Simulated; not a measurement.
{"property": "segregation of a dopant, solute or vacancy to a planar fault", "host": "Al", "host_structure": "fcc", "fault": "intrinsic stacking fault on (1 1 1)", "guest": "Co on a site of Al", "series": ["Guests on sites of Al at the intrinsic stacking fault on (1 1 1) in fcc Al"], "definition": "A segregation energy is that of the cell with the guest at a site, less that with it at the reference, 12.7 Å from the fault's middle. A negative one means that the fault binds the guest.", "method": "r²SCAN, with plane waves and PAW, in a fixed periodic cell of 132 sites, in which the faults lie 25 Å apart and the guest 9.8 Å from its images. The learned potential PET-MAD, which knows no charge, relaxed 15 starts, with the guest or its neighbours pushed off each site. r²SCAN relaxed every atom, from each ideal site, keeping each start's symmetry. The plane waves faded out smoothly about a cutoff of 510 eV, with Gaussian smearing of 0.2 eV, and energies are taken to zero width. It was relaxed on 4×4×1 k-points, and its energy is on 10×10×3. The DFT code's search for lower electronic states ran on each final structure, on the coarser mesh, and included magnetic ones. PBEsol and RPBE repeated the main sites as single points on r²SCAN's structures, at 390 and 390 eV. The structures were scaled by 1.005 for PBEsol and 1.018 for RPBE, which brings the pure host to that functional's own volume. There is no spin–orbit coupling, and no vibration or temperature. Neighbours are listed out to 3.45 Å, or to 1.22 times the nearest one's distance if that is more.", "known_errors": "No segregation energy has been checked directly. The changes that they imply in an intrinsic fault's energy missed their check against four measured alloys of Cu and Ag, with 5 to 10% of solute: all fell, as measured, but the median error was 75% (8 mJ/m²), and the three of Cu fell too far. Wider or longer cells, or denser k-meshes, moved the energies of ten substitutional solutes in nonmagnetic elemental metals by 0.005 eV (5%) on average, and at most by 0.02. Larger cells weren't tried in compounds. A search with three times the starts and no symmetry changed one of 13 cases drawn at random, none of them an interstitial, by over 0.01 eV. That was Ni in TiN, by 0.06, which can leave its site in several directions. A metal's expansion is an estimate, corrected by the finer mesh's stress and a guessed stiffness, and can differ by 0.05 Å from its relaxed structure's.", "doubts": ["Some of these results are doubtful; see the notes after them."], "segregation_energy_on_the_site_nearest_the_fault's_middle_eV": {"r2SCAN": 0.087, "PBEsol": 0.101, "RPBE": 0.1}, "agreement": "The methods agree on the sign. They span 0.014, or 15% of their mean size.", "lowest_site_near_the_fault": {"height_ang": -5.79, "segregation_energy_eV": {"r2SCAN": -0.058, "PBEsol": -0.067, "RPBE": -0.068}}, "sites": [{"height_ang": -1.17, "segregation_energy_eV": {"r2SCAN": 0.087, "PBEsol": 0.101, "RPBE": 0.1}, "r2SCAN": {"without_the_guest": {"stacking": "hexagonal", "neighbours_ang": "6 Al at 2.825, 3 Al at 2.836, 3 Al at 2.852"}, "neighbours_ang": "3 Al at 2.673, 6 Al at 2.743, 3 Al at 2.814", "move_off_the_site_ang": 0.07, "moment_muB": 0.41, "segregation_on_the_coarser_mesh_eV": 0.112}}, {"height_ang": -3.49, "segregation_energy_eV": {"r2SCAN": 0.102, "PBEsol": 0.11, "RPBE": 0.103}, "r2SCAN": {"without_the_guest": {"stacking": "cubic", "neighbours_ang": "9 Al at 2.824, 3 Al at 2.836"}, "neighbours_ang": "3 Al at 2.692, 6 Al at 2.742, 3 Al at 2.795", "move_off_the_site_ang": 0.05, "moment_muB": 0.66, "segregation_on_the_coarser_mesh_eV": 0.11}}, {"height_ang": -5.79, "segregation_energy_eV": {"r2SCAN": -0.058, "PBEsol": -0.067, "RPBE": -0.068}, "r2SCAN": {"without_the_guest": {"stacking": "cubic", "neighbours_ang": "9 Al at 2.824, 3 Al at 2.826"}, "neighbours_ang": "3 Al at 2.700, 6 Al at 2.740, 3 Al at 2.756", "move_off_the_site_ang": 0.04, "moment_muB": 0.19, "segregation_on_the_coarser_mesh_eV": -0.044}}, {"height_ang": -10.41, "segregation_energy_eV": {"r2SCAN": -0.027}, "r2SCAN": {"without_the_guest": {"stacking": "cubic", "neighbours_ang": "12 Al at 2.825"}, "neighbours_ang": "3 Al at 2.728, 3 Al at 2.735, 6 Al at 2.742", "move_off_the_site_ang": 0.01, "moment_muB": 0.39, "segregation_on_the_coarser_mesh_eV": -0.027}}, {"height_ang": -12.72, "role": "the reference", "stands_at_eV": 0.0, "r2SCAN": {"without_the_guest": {"stacking": "cubic", "neighbours_ang": "12 Al at 2.826"}, "neighbours_ang": "6 Al at 2.731, 6 Al at 2.741", "move_off_the_site_ang": 0.0, "moment_muB": 0.35}}], "change_in_the_fault's_energy_for_each_percent_of_those_sites_mJ_per_m2": {"about": "It's an estimate for dilute guests spread at random, with no segregation. One part sums the energies on the 6 atomic planes of Al nearest the fault, and is uncertain by about 3.8, from the reference alone. The other is from the clean fault's energies in the DFT code under biaxial strains of ±2%, as each per cent changes the lattice by −0.224%, taken as alike along all axes.", "r2SCAN": 6.2, "its_parts": {"from_the_sites": 6.1, "from_the_lattice": 0.1}}, "relaxation_volume_at_the_reference_from_the_cell's_pressure_r2SCAN_ang3": -10.7, "clean_fault_r2SCAN": {"energy_mJ_per_m2": 159, "expansion_along_the_normal_ang": 0.05, "volume_for_each_site_ang3": 15.98}, "perfect_crystal_r2SCAN": {"space_group": "Fm-3m (225)", "unstrained_cell_to_which_the_indices_refer": {"a_ang": 3.995, "b_ang": 3.995, "c_ang": 3.995, "alpha": 90.0, "beta": 90.0, "gamma": 90.0}, "bulk_modulus_at_fixed_shape_and_sites_GPa": 92}, "structures_r2SCAN": {"about": "The atoms are those nearest the guest, in Å from it, with z along the fault's normal.", "cell_ang": [[8.475, -4.893, 0.0], [0.0, 9.786, 0.0], [0.0, 0.0, 25.431]], "at_a_height_of_-1.17_ang": ["Co 0.000 0.000 0.000", "Al 1.372 0.792 -2.154", "Al 0.000 -1.584 -2.154", "Al -1.372 0.792 -2.154", "Al 1.355 2.384 0.075", "Al 2.742 -0.018 0.075", "Al -1.387 -2.365 0.075", "Al 1.387 -2.365 0.075", "Al -2.742 -0.018 0.075", "Al -1.355 2.384 0.075", "Al 1.374 0.793 2.324", "Al 0.000 -1.587 2.324", "Al -1.374 0.793 2.324", "Al -2.858 -1.650 -2.234", "Al 2.858 -1.650 -2.234", "Al 0.000 3.301 -2.234", "Al -2.850 -1.645 2.402", "Al 2.850 -1.645 2.402", "Al 0.000 3.290 2.402", "Al 0.000 0.000 4.674", "Al -1.412 -0.815 -4.495", "Al 0.000 1.630 -4.495", "Al 1.412 -0.815 -4.495", "Al 2.796 3.245 -2.212", "Al 4.209 0.799 -2.212", "Al -1.412 -4.044 -2.212", "Al 1.412 -4.044 -2.212", "Al -4.209 0.799 -2.212", "Al -2.796 3.245 -2.212", "Al 4.236 2.446 0.076"], "at_the_reference": ["Co 0.000 0.000 0.000", "Al 1.370 0.791 -2.227", "Al -1.370 -0.791 2.227", "Al 1.370 -0.791 2.227", "Al 0.000 -1.582 -2.227", "Al 0.000 1.582 2.227", "Al -1.370 0.791 -2.227", "Al 1.371 2.374 0.000", "Al 2.741 0.000 0.000", "Al -1.371 -2.374 0.000", "Al 1.371 -2.374 0.000", "Al -2.741 0.000 0.000", "Al -1.371 2.374 0.000", "Al 2.851 1.646 2.300", "Al -2.851 -1.646 -2.300", "Al 0.000 -3.292 2.300", "Al 2.851 -1.646 -2.300", "Al -2.851 1.646 2.300", "Al 0.000 3.292 -2.300", "Al 1.411 0.815 4.567", "Al -1.411 -0.815 -4.567", "Al 0.000 -1.629 4.567", "Al 1.411 -0.815 -4.567", "Al -1.411 0.815 4.567", "Al 0.000 1.629 -4.567", "Al -4.210 -0.801 2.286", "Al 2.799 3.245 -2.286", "Al -2.799 -3.245 2.286", "Al 4.210 0.801 -2.286", "Al -1.411 -4.047 -2.286"]}, "notes_on_the_results": {"doubts": ["The two farthest sites differ by 0.027 eV, or 26% of the largest energy near the fault, so the reference is that uncertain."]}, "run_times": ["r²SCAN relaxation of the perfect crystal, in the DFT code (1 atoms): 9 s on 8 vCPUs (AMD EPYC).", "r²SCAN relaxation of a fault, with single points of it and of the perfect crystal, in the DFT code (11 atoms): 44 s on 16 vCPUs (AMD EPYC).", "a search of a guest's sites and forms on the learned potential PET-MAD (132 atoms): 46 s on 16 vCPUs (Intel Xeon).", "r²SCAN runs of the wide cell without a guest, in the DFT code, 2 runs (132 atoms): 49 to 80 s each on 16 vCPUs (AMD EPYC, AMD EPYC 9755).", "r²SCAN relaxation and single point of a guest at one site, in the DFT code, 5 runs (132 atoms): 1,034 to 3,761 s each on 16 vCPUs (AMD EPYC 9755, Intel Xeon 6975P-C).", "PBEsol search for the perfect crystal's volume, in the DFT code (1 atoms): 4 s on 8 vCPUs (AMD EPYC).", "PBEsol single points on r²SCAN's structures, in the DFT code, 4 runs (132 atoms): 209 to 945 s each on 16 vCPUs (AMD EPYC, AMD EPYC 9755, Intel Xeon).", "RPBE search for the perfect crystal's volume, in the DFT code (1 atoms): 5 s on 8 vCPUs (AMD EPYC).", "RPBE single points on r²SCAN's structures, in the DFT code, 4 runs (132 atoms): 240 to 473 s each on 16 vCPUs (AMD EPYC, AMD EPYC 9755)."]}